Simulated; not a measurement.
{"film": "hydrogenated amorphous silicon nitride (SiN:H) with 20% H", "guest": "Cr", "charge": "0", "method": "Plane-wave PAW DFT in our DFT code, at Γ, in fixed periodic cells with one added atom of the guest. Many starts were proposed by a learned potential, and r²SCAN found every structure here, with a cutoff of 330 eV, coarse grids and a held total spin. Energies are single points at those structures, with a free spin and the program's search for lower electronic states, in r²SCAN, r²SCAN+rVV10 and PBEsol at 570 eV, and in HSE06 and DD-PBE0 at 510 eV. (The cutoffs are smooth, and the program's warnings quote their upper ends, 10% higher.) Another method may prefer another site, spin or path than r²SCAN's. DD-PBE0 is PBE0 with 1/ε∞ of exact exchange, here 0.28. A full shell with a wide gap was tested for a magnetic state only in r²SCAN. There is no spin–orbit coupling, and no thermal or zero-point term. A cell's highest filled and lowest empty Kohn–Sham levels are given where they lie at the guest, shifted for its images, which can put them outside the gap.", "cells": "The film is modelled by 5 periodic cells, with no surface, which were chosen from 12 for a low energy and a wide gap. Each was built from chosen groups, with no dangling bond, by Wooten, Winer and Weaire's bond switching on our own rough springs, at a chosen 2.5 g/cm³, so its chemistry is assumed, and a deposited film has more defects. The learned potential PET-MAD-S 1.6 then relaxed each, with or without a brief anneal, and kept whichever of 40 or more local disturbances lowered it, and r²SCAN+rVV10 relaxed it to zero stress. This record uses 4 of them. Once relaxed, the fourth has one twofold N.", "check_against_measurements": "This film and charge haven't been checked. In the method's main check, which it missed, singly charged ions' barriers in SiO₂ and As₂Se₃ were about a quarter too low. Six looser comparisons were from 56% too low to 31% too high, and four disputed or doubtful measurements were missed by factors of 2 to 9.", "known_errors": "Cells' barriers scatter by a median 21% of their mean. A missed chain leaves a barrier too high, and a missed site too low. Searched twice as hard from another seed, 11 barriers under 2.8 eV moved by a mean of 7% (37% at worst). Higher ones are usually too high: 11 moved by a mean of 12% (39% at worst), mostly downwards. The RPA, at r²SCAN's structures, differed from 113 full shells' barriers by a mean of 4%, and VASP's r²SCAN from 14 barriers by 1%. In cells four times as large, 9 barriers at charge +1 moved by a mean of 1.4%, and 3 other saddles weren't found again. Real films have rarer and deeper traps, and other defects, than a few small cells do.", "film_alone": {"atoms_in_a_cell": {"Si": 44, "N": 62, "H": 26}, "density_g_per_cm3": 2.55, "r²SCAN_permittivity_at_Γ_as_a_median_of_three_cells": {"static": 6.71, "optical": 3.53}, "gap_at_Γ_eV": {"r²SCAN": 4.3, "r²SCAN+rVV10": 4.19, "PBEsol": 3.71, "HSE06": 5.17, "DD-PBE0": 6.19}, "flaws_summed_over_these_cells": {"N with 4 bonds": 1, "N with 2 bonds": 1}}, "definitions": "A cell's barrier is the highest top on the lowest chain of hops found that takes the guest from its lowest site to a site at least 10 Å away, and counts from the lowest site. The search, in r²SCAN, pulled the guest from the low sites in many directions, ran elastic bands between some of them, converged the saddles that mattered, and relaxed to both sides of each. The other methods were run only at the first site and r²SCAN's one or two highest tops, so they can miss their own highest. It's that atom's own barrier, with no field and no other defect. The charge is the whole cell's, and the barrier has no correction for its images. The film's strain energy is that of its atoms as they stand, with the guest taken away, over the untouched film. Its lasting change compares the last site with the first, each emptied and relaxed. Two of the film's atoms count as bonded up to 0.33 Å over their covalent radii's sum, unless both are Si, Ge, B or P and they share two or more N, O or C neighbours. A bond is listed as broken or made only if their distance also changes by over 0.5 Å, and a metal's contacts with metals, Si or Ge aren't listed.", "this_charge's_mean_energy_over_the_stablest_at_mid-gap_eV": {"r²SCAN": 0.0, "HSE06": 0.0}, "mean_barrier_eV": {"r²SCAN": 2.86, "r²SCAN+rVV10": 2.88, "PBEsol": 2.79, "HSE06": 2.89, "DD-PBE0": 2.91}, "methods_spread_percent_of_r²SCAN's": 4, "methods_agree_on_the_cells'_order": true, "rates": {"about": "log₁₀ of the rate a second of such a move, from each method's mean barrier, with an assumed prefactor of 10¹³ a second, no field, and the film and the charge unchanged. An error of 0.2 eV is 1.5 powers of ten at 400 °C.", "100 °C": {"r²SCAN": -25.6, "r²SCAN+rVV10": -25.9, "PBEsol": -24.7, "HSE06": -26.0, "DD-PBE0": -26.3, "r²SCAN's_slowest_and_fastest_cells": [-37.7, -19.4]}, "400 °C": {"r²SCAN": -8.4, "r²SCAN+rVV10": -8.6, "PBEsol": -7.9, "HSE06": -8.6, "DD-PBE0": -8.8, "r²SCAN's_slowest_and_fastest_cells": [-15.1, -5.0]}}, "by_cell": {"cell 1": {"search": "10 paths that a learned potential proposed, 704 pulls (77 of them drawing together atoms of the film that had lost a bond) and 19 bands met 324 sites and 74 converged saddles, in 27,428 force calls, of which the last 3,956 gained little or nothing. It had gone on from a lower site that was found after it first ended.", "barrier_eV": {"r²SCAN": 2.57, "r²SCAN+rVV10": 2.6, "PBEsol": 2.61, "HSE06": 2.57, "DD-PBE0": 2.59}, "r²SCAN": {"lowest_site": {"film's_bonds_changed": {"broken": {"Si–N": 1, "N–H": 2}, "made": {"Si–H": 1, "N–H": 1}}, "neighbours_Å": "N 2.00, N 2.30, N 2.40, N 2.50, N 2.60", "guest's_Bader_charge_e": 1.34, "cell's_moment_μB": 4.0, "guest's_Hirshfeld_moment_μB": 3.72, "highest_filled_level": {"over_the_film's_valence_edge_eV": 0.66, "share_on_the_guest": 0.65}, "lowest_empty_level": {"over_the_film's_valence_edge_eV": 2.54, "share_on_the_guest": 0.7}, "film's_strain_energy_eV": 4.9, "atoms_within_3.6_Å_of_the_guest_xyz": "N -1.83 0.80 -0.12; N -0.03 -2.04 1.06; N 2.06 -1.18 -0.39; N 0.08 2.25 -1.08; N 0.25 1.88 1.77; H 2.10 -1.09 -1.40; Si 1.01 2.66 0.39; Si 1.16 -2.63 -0.10; Si -1.62 2.41 -0.54; N 2.43 1.75 0.00; Si 0.13 -1.50 2.74; H -1.29 -1.35 -2.52; H 0.37 -2.86 -1.32; N -1.29 -0.47 2.89; N 1.50 -0.51 2.98; H 2.31 0.87 -2.49; Si -3.49 0.52 0.00; Si 1.24 1.20 3.08"}, "highest_top": {"distance_from_the_lowest_site_Å": 9.4, "film's_bonds_changed_since_then": {"broken": {"Si–H": 1, "N–H": 2}, "made": {"Si–N": 1, "N–H": 2}}, "neighbours_Å": "H 1.62, H 1.98, N 2.13", "guest's_Bader_charge_e": 1.16, "cell's_moment_μB": 4.0, "guest's_Hirshfeld_moment_μB": 3.88, "highest_filled_level": {"over_the_film's_valence_edge_eV": 0.27, "share_on_the_guest": 0.63}, "lowest_empty_level": {"over_the_film's_valence_edge_eV": 2.04, "share_on_the_guest": 0.59}, "film's_strain_energy_eV": 5.5, "atoms_within_3.6_Å_of_the_guest_xyz": "H -0.51 -0.66 1.40; H 1.78 -0.14 0.85; N -1.24 1.73 -0.21; H -0.58 2.37 -0.65; H -1.37 0.59 2.49; H -2.23 -2.11 0.05; H -3.04 -0.11 0.47; N 0.43 -3.06 -0.15; H -0.48 -3.04 0.30; H 2.72 1.62 -0.21; Si -2.64 1.44 -1.20; Si 2.93 -1.13 0.84; H 0.54 -0.37 -3.19; N -1.99 0.57 -2.55; H 2.55 0.88 -1.91; Si -1.63 2.60 1.36; N -2.11 1.28 2.40; H 0.21 -1.96 2.91; N -3.56 0.38 -0.25"}, "hops": [{"top_eV": 2.47, "neighbours_at_the_top_Å": "N 2.02, N 2.31, N 2.32, N 2.52, N 2.61", "next_site_eV": 1.25, "neighbours_there_Å": "N 2.11, N 2.19, N 2.26, N 2.67", "guest_moves_Å": 0.2, "film's_largest_move_Å": 2.7, "lesser_sites_passed": 1}, {"top_eV": 1.98, "neighbours_at_the_top_Å": "H 1.77, H 1.84, N 2.10, N 2.24, Si 3.03", "next_site_eV": 1.17, "neighbours_there_Å": "H 1.67, N 1.99, N 2.21, N 2.31", "guest_moves_Å": 1.1, "film's_largest_move_Å": 3.6, "lesser_sites_passed": 3}, {"top_eV": 2.2, "neighbours_at_the_top_Å": "H 1.79, H 1.84, N 1.99, N 2.42", "next_site_eV": 1.62, "neighbours_there_Å": "N 2.02, N 2.16, N 2.20, H 2.25", "guest_moves_Å": 3.0, "film's_largest_move_Å": 4.9, "lesser_sites_passed": 3}, {"top_eV": 2.21, "neighbours_at_the_top_Å": "H 1.72, H 1.76, N 2.08, H 2.28, N 2.46", "next_site_eV": 1.22, "neighbours_there_Å": "H 1.64, N 2.05, N 2.20, N 2.60", "guest_moves_Å": 0.4, "film's_largest_move_Å": 3.7, "lesser_sites_passed": 3}, {"top_eV": 1.92, "neighbours_at_the_top_Å": "H 1.65, N 2.00, N 2.19", "next_site_eV": 1.32, "neighbours_there_Å": "H 1.68, N 2.08, N 2.22, N 2.27", "guest_moves_Å": 2.9, "film's_largest_move_Å": 2.6}, {"top_eV": 2.57, "neighbours_at_the_top_Å": "H 1.62, H 1.98, N 2.13", "next_site_eV": 1.91, "neighbours_there_Å": "H 1.65, H 2.30, N 2.32, N 2.39, N 2.41", "guest_moves_Å": 6.0, "film's_largest_move_Å": 3.5, "lesser_sites_passed": 3}], "film's_bonds_changed_at_the_end": {"broken": {"Si–H": 1, "N–H": 2}, "made": {"Si–N": 1, "N–H": 2}}, "lasting_change_in_the_film_eV": -2.19}}, "cell 2": {"search": "142 pulls and 10 bands met 106 sites and 13 converged saddles, in 6,853 force calls, of which the last 4,239 gained little or nothing.", "barrier_eV": {"r²SCAN": 2.73, "r²SCAN+rVV10": 2.77, "PBEsol": 2.59, "HSE06": 2.74, "DD-PBE0": 2.77}, "r²SCAN": {"lowest_site": {"film's_bonds_changed": {"broken": {"N–H": 1}, "made": {"Si–H": 1}}, "neighbours_Å": "H 1.75, N 2.02, N 2.03, N 2.16", "guest's_Bader_charge_e": 1.26, "cell's_moment_μB": 4.0, "guest's_Hirshfeld_moment_μB": 3.62, "highest_filled_level": {"over_the_film's_valence_edge_eV": 1.15, "share_on_the_guest": 0.76}, "lowest_empty_level": {"over_the_film's_valence_edge_eV": 4.22, "share_on_the_guest": 0.57}, "film's_strain_energy_eV": 5.43, "atoms_within_3.6_Å_of_the_guest_xyz": "H -0.26 0.22 1.72; N 0.61 0.53 -1.85; N 0.01 2.02 0.20; N 1.28 -1.71 -0.33; H 2.02 -1.11 -0.71; Si 0.71 1.62 1.92; Si 0.71 2.17 -1.50; Si 0.50 -2.63 -1.65; Si 0.12 -0.19 -3.26; N 1.78 0.49 2.76; N -3.17 -1.18 0.57; Si 2.06 -2.58 1.05; N -0.44 -1.81 -2.93; Si -1.18 3.29 0.31; N -3.12 0.18 -1.62; N -3.07 1.39 1.02; H -0.30 2.18 2.84"}, "highest_top": {"distance_from_the_lowest_site_Å": 8.7, "film's_bonds_changed_since_then": {"broken": {"Si–H": 1}}, "neighbours_Å": "H 1.63, H 1.75, N 2.05, H 2.25, N 2.57", "guest's_Bader_charge_e": 1.13, "cell's_moment_μB": 4.0, "guest's_Hirshfeld_moment_μB": 3.73, "lowest_empty_level": {"over_the_film's_valence_edge_eV": 3.08, "share_on_the_guest": 0.53}, "film's_strain_energy_eV": 6.22, "atoms_within_3.6_Å_of_the_guest_xyz": "H -0.25 0.08 1.61; H 1.52 -0.44 0.74; N -2.03 0.16 -0.27; H 0.78 -2.11 0.05; H -2.03 1.10 0.19; N -0.30 1.13 -2.28; H -0.08 2.01 1.74; H -0.33 2.73 -0.33; Si -1.92 0.45 -2.02; H -0.90 -1.06 2.65; N 0.42 -3.06 -0.04; Si 0.41 2.63 -1.59; Si 2.97 -0.15 1.11; H 2.98 -0.97 -0.96; N 2.14 2.25 -1.27"}, "hops": [{"top_eV": 2.55, "neighbours_at_the_top_Å": "H 1.59, H 1.78, N 2.14, N 2.31", "next_site_eV": 1.47, "neighbours_there_Å": "H 1.76, H 1.77, N 2.22, N 2.47, N 2.50", "guest_moves_Å": 4.4, "film's_largest_move_Å": 1.4, "lesser_sites_passed": 2}, {"top_eV": 2.34, "neighbours_at_the_top_Å": "H 1.65, H 1.75, N 2.22, N 2.54", "next_site_eV": 1.69, "neighbours_there_Å": "H 1.63, N 2.14, N 2.31, N 2.32", "guest_moves_Å": 3.0, "film's_largest_move_Å": 1.9, "lesser_sites_passed": 3}, {"top_eV": 2.42, "top_is": "the highest point of a pull or a band, as no saddle converged", "neighbours_at_the_top_Å": "H 1.63, N 2.11, N 2.31, N 2.52, N 2.59", "next_site_eV": 1.66, "neighbours_there_Å": "H 1.61, N 2.14, N 2.19, N 2.42", "guest_moves_Å": 0.8, "film's_largest_move_Å": 1.7, "lesser_sites_passed": 1}, {"top_eV": 2.37, "neighbours_at_the_top_Å": "H 1.56, N 2.12, N 2.31, N 2.42, N 2.59", "next_site_eV": 2.09, "neighbours_there_Å": "H 1.62, N 2.06, N 2.07, N 2.58", "guest_moves_Å": 1.1, "film's_largest_move_Å": 3.5, "lesser_sites_passed": 1}, {"top_eV": 2.73, "neighbours_at_the_top_Å": "H 1.63, H 1.75, N 2.05, H 2.25, N 2.57", "next_site_eV": 1.65, "neighbours_there_Å": "H 1.64, H 1.78, N 2.12, N 2.32", "guest_moves_Å": 1.5, "film's_largest_move_Å": 2.2, "lesser_sites_passed": 1}, {"top_eV": 2.45, "top_is": "the highest point of a pull or a band, as no saddle converged", "neighbours_at_the_top_Å": "H 1.64, H 1.80, N 2.27, N 2.36, N 2.59", "next_site_eV": 1.38, "neighbours_there_Å": "H 1.68, H 1.95, N 2.07, H 2.27, N 2.27", "guest_moves_Å": 3.6, "film's_largest_move_Å": 2.8}], "film's_bonds_changed_at_the_end": {"broken": {"Si–H": 1}}, "lasting_change_in_the_film_eV": 0.83}}, "cell 3": {"search": "12 paths that a learned potential proposed, 398 pulls (40 of them drawing together atoms of the film that had lost a bond) and 9 bands met 242 sites and 63 converged saddles, in 18,845 force calls, of which the last 3,938 gained little or nothing.", "barrier_eV": {"r²SCAN": 2.4, "r²SCAN+rVV10": 2.4, "PBEsol": 2.24, "HSE06": 2.41, "DD-PBE0": 2.43}, "r²SCAN": {"lowest_site": {"film's_bonds_changed": {"broken": {"Si–N": 2, "Si–H": 1, "N–H": 2}, "made": {"Si–N": 2, "Si–H": 2, "N–H": 1}}, "neighbours_Å": "N 1.93, N 2.03, H 2.19, N 2.28, N 2.29", "guest's_Bader_charge_e": 1.29, "cell's_moment_μB": 4.0, "guest's_Hirshfeld_moment_μB": 3.57, "highest_filled_level": {"over_the_film's_valence_edge_eV": 1.16, "share_on_the_guest": 0.61}, "lowest_empty_level": {"over_the_film's_valence_edge_eV": 3.57, "share_on_the_guest": 0.6}, "film's_strain_energy_eV": 3.68, "atoms_within_3.6_Å_of_the_guest_xyz": "N -0.87 -1.69 0.33; N -0.56 0.43 1.90; H 1.92 -0.72 0.77; N 0.97 -1.35 -1.56; N 0.07 2.29 -0.03; H 0.31 0.34 2.42; Si -0.94 2.04 1.41; Si -0.38 -2.44 -1.05; Si 2.26 -1.62 -0.38; H 0.97 2.72 0.20; N 2.21 0.96 -2.07; Si 1.28 -0.27 -2.92; Si -1.78 -2.40 1.54; N -2.55 1.98 0.95; N -1.89 2.13 -1.95; Si -0.53 3.07 -1.54; Si -1.82 -0.10 3.08"}, "highest_top": {"distance_from_the_lowest_site_Å": 7.5, "film's_bonds_changed_since_then": "none", "neighbours_Å": "H 1.83, H 1.95, N 2.04, N 2.07, N 2.21", "guest's_Bader_charge_e": 1.29, "cell's_moment_μB": 4.0, "guest's_Hirshfeld_moment_μB": 3.59, "lowest_empty_level": {"over_the_film's_valence_edge_eV": 2.17, "share_on_the_guest": 0.6}, "film's_strain_energy_eV": 4.79, "atoms_within_3.6_Å_of_the_guest_xyz": "H -0.91 -0.28 1.57; H -0.51 1.87 -0.22; N 0.33 -1.06 -1.71; N 1.93 0.40 0.64; N -2.06 -0.27 -0.75; H 0.58 -1.99 -1.38; Si -2.32 -0.50 0.96; N -1.45 2.08 -0.48; H 2.46 -0.48 0.66; Si -1.42 -1.14 -2.09; N 0.75 2.40 1.64; Si 2.68 1.45 -0.65; H 0.02 1.65 -2.66; Si 1.83 1.20 2.30; Si -2.65 1.28 -1.43; Si 1.58 -0.56 -2.84; H -1.23 1.31 2.89; N 2.46 0.80 -2.24; H -0.53 -2.41 2.38; N -2.46 -2.22 1.17; H 0.09 2.69 2.37"}, "hops": [{"top_eV": 1.58, "neighbours_at_the_top_Å": "H 1.89, N 2.00, H 2.04, H 2.07, N 2.33, N 2.65", "next_site_eV": 0.22, "neighbours_there_Å": "N 1.95, H 2.03, N 2.19, N 2.46, N 2.57", "guest_moves_Å": 2.6, "film's_largest_move_Å": 2.6, "lesser_sites_passed": 2}, {"top_eV": 1.73, "top_is": "the highest point of a pull or a band, as no saddle converged", "neighbours_at_the_top_Å": "H 2.06, N 2.11, N 2.15", "next_site_eV": 1.07, "neighbours_there_Å": "H 1.68, N 2.06, N 2.12, N 2.48", "guest_moves_Å": 2.2, "film's_largest_move_Å": 1.1}, {"top_eV": 1.85, "neighbours_at_the_top_Å": "H 2.01, N 2.03, N 2.06, N 2.29, Si 2.44, N 2.49, N 2.58", "next_site_eV": 0.82, "neighbours_there_Å": "H 2.01, N 2.03, N 2.04, N 2.17, N 2.18", "guest_moves_Å": 2.5, "film's_largest_move_Å": 1.0, "lesser_sites_passed": 1}, {"top_eV": 2.4, "neighbours_at_the_top_Å": "H 1.83, H 1.95, N 2.04, N 2.07, N 2.21", "next_site_eV": 0.51, "neighbours_there_Å": "H 1.90, N 2.02, N 2.04, N 2.15, N 2.23", "guest_moves_Å": 0.2, "film's_largest_move_Å": 2.4, "lesser_sites_passed": 2}, {"top_eV": 1.99, "neighbours_at_the_top_Å": "H 1.72, N 1.98, N 2.01, N 2.15", "next_site_eV": 0.7, "neighbours_there_Å": "N 2.13, N 2.14, N 2.23, N 2.28, N 2.62", "guest_moves_Å": 5.7, "film's_largest_move_Å": 1.8, "lesser_sites_passed": 2}, {"top_eV": 2.2, "top_is": "the highest point of a pull or a band, as no saddle converged", "neighbours_at_the_top_Å": "H 1.91, N 2.04, N 2.07", "next_site_eV": 2.12, "neighbours_there_Å": "H 1.92, N 2.12, N 2.13, N 2.25", "guest_moves_Å": 2.5, "film's_largest_move_Å": 1.7}], "film's_bonds_changed_at_the_end": "none", "lasting_change_in_the_film_eV": -0.45}}, "cell 4": {"search": "24 paths that a learned potential proposed, 824 pulls (127 of them drawing together atoms of the film that had lost a bond) and 25 bands met 414 sites and 114 converged saddles, in 38,698 force calls, of which the last 7,407 gained little or nothing. It had gone on from a lower site that was found after it first ended.", "barrier_eV": {"r²SCAN": 3.75, "r²SCAN+rVV10": 3.74, "PBEsol": 3.74, "HSE06": 3.84, "DD-PBE0": 3.84}, "r²SCAN": {"lowest_site": {"film's_bonds_changed": {"broken": {"Si–N": 3, "Si–H": 1}, "made": {"Si–N": 2, "Si–H": 1}}, "neighbours_Å": "N 2.01, N 2.19, N 2.31, Si 2.53, N 2.58", "guest's_Bader_charge_e": 1.12, "cell's_moment_μB": 4.0, "guest's_Hirshfeld_moment_μB": 3.65, "highest_filled_level": {"over_the_film's_valence_edge_eV": 1.73, "share_on_the_guest": 0.61}, "lowest_empty_level": {"over_the_film's_valence_edge_eV": 3.71, "share_on_the_guest": 0.53}, "film's_strain_energy_eV": 2.35, "atoms_within_3.6_Å_of_the_guest_xyz": "N 1.25 1.57 0.10; N 0.31 0.42 2.13; N -1.76 -1.26 0.82; H -0.83 0.91 -2.18; Si 1.60 -0.82 -1.78; N 0.57 -2.25 1.12; H -2.48 -1.15 0.11; Si 1.73 1.40 1.69; Si 0.62 -1.24 2.49; Si -0.98 -2.79 0.61; H 1.35 -2.88 1.01; Si 1.22 3.10 -0.45; N 3.12 -0.03 -1.38; Si -0.95 1.18 3.11; N -1.19 -3.15 -1.10; Si -0.56 2.27 -2.71"}, "highest_top": {"distance_from_the_lowest_site_Å": 8.3, "film's_bonds_changed_since_then": {"broken": {"Si–H": 1}, "made": {"Si–H": 1}}, "neighbours_Å": "H 1.76, N 2.18, N 2.33, N 2.39, Si 2.68", "guest's_Bader_charge_e": 0.93, "cell's_moment_μB": 4.0, "guest's_Hirshfeld_moment_μB": 4.15, "highest_filled_level": {"over_the_film's_valence_edge_eV": 1.51, "share_on_the_guest": 0.64}, "lowest_empty_level": {"over_the_film's_valence_edge_eV": 2.9, "share_on_the_guest": 0.33}, "film's_strain_energy_eV": 3.02, "atoms_within_3.6_Å_of_the_guest_xyz": "H 1.32 -0.58 1.01; N -0.54 -0.38 -2.08; N -2.33 0.06 0.05; N -0.37 1.31 1.97; Si 2.21 -1.20 -0.14; H -0.65 -1.40 -2.15; Si -1.94 0.39 1.82; Si -2.05 0.49 -1.69; H 1.57 1.99 -1.21; Si 1.09 0.12 -2.69; N 1.16 1.78 -2.11; N 2.27 -0.97 -1.89; N -1.59 -1.11 2.51; N -1.64 2.18 -1.86; H -1.30 3.03 -0.40; N 1.96 -2.83 0.24; Si 1.02 0.93 3.19"}, "hops": [{"top_eV": 1.2, "neighbours_at_the_top_Å": "H 1.81, N 1.99, N 2.13, N 2.29", "next_site_eV": 0.14, "neighbours_there_Å": "H 1.97, N 2.01, N 2.19, N 2.33, Si 2.71", "guest_moves_Å": 0.7, "film's_largest_move_Å": 2.3}, {"top_eV": 2.08, "neighbours_at_the_top_Å": "H 1.91, H 1.92, N 2.03, N 2.35, N 2.41", "next_site_eV": 0.63, "neighbours_there_Å": "H 1.94, H 1.98, N 2.00, N 2.12, N 2.26", "guest_moves_Å": 0.1, "film's_largest_move_Å": 2.2, "lesser_sites_passed": 1}, {"top_eV": 2.19, "top_is": "a site with next to no barrier beside it", "neighbours_at_the_top_Å": "N 1.92, N 2.15, N 2.26, H 2.28", "next_site_eV": 0.79, "neighbours_there_Å": "H 1.95, H 1.97, N 1.99, N 2.10, N 2.24", "guest_moves_Å": 0.0, "film's_largest_move_Å": 1.5, "lesser_sites_passed": 2}, {"top_eV": 3.7, "neighbours_at_the_top_Å": "N 2.00, N 2.22, N 2.33, Si 2.35, N 2.38, N 2.42", "next_site_eV": 2.0, "neighbours_there_Å": "N 2.07, N 2.13, N 2.13, N 2.31", "guest_moves_Å": 5.0, "film's_largest_move_Å": 1.3, "lesser_sites_passed": 2}, {"top_eV": 2.71, "neighbours_at_the_top_Å": "N 2.11, N 2.30", "next_site_eV": 2.45, "neighbours_there_Å": "N 1.99, N 2.09", "guest_moves_Å": 2.7, "film's_largest_move_Å": 1.6, "lesser_sites_passed": 2}, {"top_eV": 3.75, "neighbours_at_the_top_Å": "H 1.76, N 2.18, N 2.33, N 2.39, Si 2.68", "next_site_eV": 2.78, "neighbours_there_Å": "N 2.11, N 2.18, N 2.43", "guest_moves_Å": 5.4, "film's_largest_move_Å": 1.7, "lesser_sites_passed": 1}], "film's_bonds_changed_at_the_end": {"broken": {"Si–H": 1}, "made": {"Si–H": 1}}, "lasting_change_in_the_film_eV": -0.25}}}, "doubts": ["Some of these results are doubtful; see the notes after them."], "notes_on_the_results": {"doubts": ["In cell 2 the guest leaves the film damaged, so a lower way probably exists, which may be a collective one.", "In the single step over the highest top in cell 3, one of the film's atoms moves 2.3 Å, and the guest only 0.2 Å. That may be what frees the guest, or a lower chain may avoid it."]}, "run_times": ["further relaxations at one charge, in r²SCAN at the searches' cutoff, in our DFT code, 4 runs (133 atoms): 127 to 145 s each on one H100.", "a stretch of the search for hops, in r²SCAN at the searches' cutoff, in our DFT code, 10 runs (133 atoms): 593 to 3,419 s each on one H100.", "relaxations of the film with the guest taken out, in r²SCAN at the searches' cutoff, in our DFT code, 6 runs (132 atoms): 154 to 482 s each on 4 vCPUs (AMD EPYC 9755).", "single points in r²SCAN, with the search for lower states, in our DFT code, 18 runs (132 to 133 atoms): 55 to 922 s each on 8 vCPUs (AMD EPYC 9755).", "searches for saddles and their ends with a learned potential, and not DFT, 8 runs (133 atoms): 387 to 702 s each on one shared H100.", "saddles from proposed paths, in r²SCAN at the searches' cutoff, in our DFT code, 4 runs (133 atoms): 414 to 523 s each on one H100.", "single points in r²SCAN, then r²SCAN+rVV10, then PBEsol, with the search for lower states, in our DFT code, 12 runs (133 atoms): 159 to 368 s each on 8 vCPUs (AMD EPYC 9755).", "single points in HSE06, then DD-PBE0, with the search for lower states, in our DFT code, 12 runs (133 atoms): 26 to 38 s each on one H100.", "bands that could complete a lower chain, in r²SCAN at the searches' cutoff, in our DFT code, 2 runs (133 atoms): 72 to 76 s each on one H100."]}